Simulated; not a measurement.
{"formula": "BaAg2F4", "space_group": "I4_1/a", "property": "dielectric response", "method": {"name": "r²SCAN perturbation theory, at 0 K", "program": "dft"}, "notes": ["The indices and the reflectance, at normal incidence, hold well below the gap and above the vibrations, and the polarisability is by Clausius and Mossotti's relation. A single permittivity is a mean over directions, and the single index and the reflectance follow from the mean electronic permittivity. The principal indices are listed lowest first, and the birefringence is their spread.", "Tensors have x along a and y in the plane of a and b, and a Born tensor is that of the atom at its site's listed position, with a row for each direction of the field.", "The listed frequencies are harmonic, at Γ and transverse, with each degenerate set given once, and a negative one is imaginary. Stability away from Γ wasn't calculated.", "The remaining notes are on the crystal's structure and ground state.", "r²SCAN puts Cu's and Ag's filled d levels too high, so such a compound's gap is typically 1 to 2 eV too narrow, and can close."], "caution": "Some of these results are doubtful; see the notes after them.", "values": {"static_permittivity": null, "electronic_permittivity": 2.91, "ionic_permittivity": null, "refractive_index": 1.71, "principal_refractive_indices": [1.69, 1.714, 1.714], "birefringence": 0.024, "reflectance_below_the_gap": 0.068, "electronic_polarisability_Å3_per_formula_unit": 11.4, "static_permittivity_tensor": null, "electronic_permittivity_tensor": [[2.94, 0, 0], [0, 2.94, 0], [0, 0, 2.86]], "born_charges_e": [{"site": "Ag", "mean": 1.19, "tensor": [[1.49, 0.24, 0], [0.21, 0.72, 0.06], [0.01, 0.02, 1.37]]}, {"site": "Ba", "mean": 2.71, "tensor": [[2.71, -0.02, 0], [0.02, 2.71, 0], [0, 0, 2.71]]}, {"site": "F", "mean": -1.28, "tensor": [[-1.16, -0.04, -0.07], [-0.03, -1.31, -0.03], [-0.04, -0.05, -1.36]]}], "infrared_active_frequencies_cm-1": [-8, 23, 49, 70, 94, 113, 171, 175, 207, 216, 330, 338], "permittivity_that_each_adds": null, "other_optical_frequencies_cm-1": [-8, 67, 81, 103, 123, 128, 172, 172, 182, 189, 201, 224, 279, 286, 322, 335, 347], "highest_polar_longitudinal_frequency_cm-1": 376}, "structure": {"origin_choice": 2, "cell": {"a": 6.485, "c": 11.709}, "sites": [["Ag", "8c", 0, 0, 0], ["Ba", "4b", 0, 0.25, 0.625], ["F", "16f", 0.1575, 0.0581, 0.8067]], "relaxed_in": "r²SCAN", "starting_structure": "a calculated one from the Alexandria database"}, "ground_state": {"method": "r²SCAN", "program": "dft", "energy_above_hull_meV_per_atom": 46, "magnetic_order": "none"}, "notes_on_the_results": {"notes": ["The static permittivity is too unsure to count as a result. A polar vibration, at 8i cm⁻¹, is too near zero to tell whether the crystal would distort, since for such a vibration a real frequency under 20 cm⁻¹ can't be told from an imaginary one. From the electrons and the real vibrations alone, the static permittivity would be 8.79 in the plane of a and b and 8.46 along c, with a mean of 8.68.", "The lowest optical vibration's kinetic energy is 99% Ag, and the highest one's 79% F and 21% Ag.", "The structure's symmetry forbids piezoelectricity."], "on_the_method": {"known_error": "In our tests against measurements, in r²SCAN, electronic permittivities under 5, in transition metals' compounds, were typically 10% off (4 crystals)."}}, "run_times": {"this_property": ["r²SCAN DFPT Γ-point phonons, permittivity and Born charges with their ground state (14 atoms, 75 k-points, further k-points of its own for the field's response): 49 s on 16 vCPUs (AMD EPYC)."]}}